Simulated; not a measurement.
{"formula": "SrRhIrGe2", "space_group": "P4/nmm", "property": "plasma frequency and Fermi velocity", "method": {"name": "r²SCAN", "program": "The DFT code and BoltzTraP2 26.3.1", "known_error": "In our tests on 28 metals, its plasma frequencies missed the measured ones by 13% in the median and were mostly too high, most of all in the magnets Fe and FeSn, at 1.7 and 2.6 times the measured."}, "notes": ["BoltzTraP2 interpolated the bands from 126 irreducible k-points. The sums over the Fermi surface are at 300 K, without spin–orbit coupling. The plasma frequency is Drude's, unscreened. All electrons are taken to have one mean free path λ, which isn't calculated. Correlations that make electrons heavier are left out."], "values": {"plasma_frequency_eV": 3.61, "rms_fermi_velocity_1e5_m_per_s": 4.49, "resistivity_times_mean_free_path_1e-16_ohm_m2": 18.8, "lowest_plasma_frequency_eV": 1.72, "highest_plasma_frequency_eV": 4.25, "resistivity_times_mean_free_path_along_best_axis_1e-16_ohm_m2": 13.9, "resistivity_times_mean_free_path_along_worst_axis_1e-16_ohm_m2": 63.7}, "structure": {"origin_choice": 2, "cell": {"a": 4.319, "c": 10.069}, "sites": [["Sr", "2c", 0.25, 0.25, 0.2506], ["Rh", "2a", 0.75, 0.25, 0], ["Ir", "2c", 0.25, 0.25, 0.6263], ["Ge", "2b", 0.75, 0.25, 0.5], ["Ge", "2c", 0.25, 0.25, 0.8759]], "relaxed_in": "r²SCAN", "starting_structure": "a calculated one from the Open Quantum Materials Database"}, "ground_state": {"method": "r²SCAN", "program": "dft", "energy_above_hull_meV_per_atom": 68, "magnetic_order": "none"}, "notes_on_the_results": {"notes": ["The plasma frequency is 4.25 eV in the ab plane and 1.72 along c, with a root mean square of 3.61. On their own k-mesh, these sums have 0.46 states per eV and atom at the Fermi level.", "The resistivity times λ is 13.9 × 10⁻¹⁶ Ω m² in the ab plane and 63.7 along c, with a harmonic mean of 18.8.", "The remaining notes are on the crystal's structure and ground state.", "The crystal lies 68 meV per atom above another structure of this formula, one from OQMD in space group I-4m2."]}, "run_times": {"this_property": ["r²SCAN single point with band energies (10 atoms, 256 k-points, bands at 50 k-points): 35 s on 4 vCPUs (Intel Xeon).", "r²SCAN single point with band energies, 2 runs (10 atoms, 256 k-points): 21 s (bands at 126 k-points) and 30 s (bands at 320 k-points) on 16 vCPUs (Intel Xeon).", "BoltzTraP2, band interpolation and Boltzmann transport, 2 runs (10 atoms, 11 bands): 6 s (50 irreducible k-points) and 6 s (126 irreducible k-points) on 4 vCPUs (AMD EPYC).", "Together these used 17 vCPU-minutes."]}}